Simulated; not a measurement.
{"formula": "YPS", "space_group": "Pnma", "property": "point defect", "of": {"defect": "S vacancy", "site": ["S", "4c", 0.4867, 0.25, 0.6888]}, "method": {"name": "DD-RSH-CAM supercell at one k-point, with the atoms held where r²SCAN left them after a search in PBEsol, and corrected for its size", "program": "VASP 6.6.1, with our DFT code for the band gap and the permittivities, and pydefect 0.10.1 for the correction", "known_error": "Seven anion vacancies' levels were 0.2 eV from measured ones on average."}, "notes": ["Those differ slightly, which adds to the error of any difference between the runs, and can by itself fail a check."], "caution": "Some of these results are doubtful; see the notes after them.", "values": {"host_band_gap_eV": 0.87, "stable_charges": [2, 1, 0], "further_charges_may_be_stable": true, "transition_levels": [{"charges": "+2/+1", "above_valence_band_eV": 0.74, "below_conduction_band_eV": 0.13}, {"charges": "+1/0", "above_valence_band_eV": null, "below_conduction_band_eV": null}]}, "structure": {"cell": {"a": 5.378, "b": 5.335, "c": 16.744}, "sites": [["Y", "4c", 0.0124, 0.25, 0.147], ["Y", "4c", 0.4855, 0.25, 0.8619], ["P", "8d", 0.2043, 0.5386, 0.9972], ["S", "4c", 0.0089, 0.25, 0.3162], ["S", "4c", 0.4867, 0.25, 0.6888]], "relaxed_in": "r²SCAN", "starting_structure": "a calculated one from the Materials Project"}, "ground_state": {"method": "r²SCAN", "program": "our DFT code", "energy_above_hull_meV_per_atom": 0, "magnetic_order": "none"}, "notes_on_the_results": {"notes": ["Charges from +2 to −2 were calculated, in a supercell of 96 atoms whose images lie 10.8 Å apart. There, at one mean-value k-point, away from Γ, VASP relaxed eleven defect structures with PBEsol, and then, with r²SCAN, the best at each charge that the defect held. A relaxation stops, often at its first step in the second functional, once it is predicted to gain under 4 meV more in the first or 8 meV in the second, and that gain is counted. One that runs out of steps may have up to 50 meV left. The size correction (after Kumagai and Oba) uses a static permittivity of 15.5 to 19.5 by axis, from our DFT code's perturbation theory with r²SCAN. That functional gives this crystal a direct gap of only 0.55 eV, so the permittivity is a rough one, from a coarse k-mesh that avoids the points of high symmetry. Of two sites it is on the one that is lowest at a charge of 0, by 0.17 eV in PBEsol. Its other charges were started only there, and on another site its levels may differ.", "VASP then ran DD-RSH-CAM on three of the defect's structures and on the perfect cell, with the atoms held. Those are the states that were stable in r²SCAN or might become so, and the hybrid hasn't tested any other charge. The valence-band top is the perfect cell's highest level, moved by r²SCAN's step from its k-point to the true top, and the gap of 0.9 eV is DD-RSH-CAM's by our DFT code. DD-RSH-CAM's share of exact exchange falls from 100% at short range to 9% at long range, which is the inverse of the crystal's electronic permittivity, and is half way between at 0.4 Å.", "As the Fermi level rises through the gap, the defect's charge goes from +2 to +1, then 0. (+2/+1) lies 0.74 eV above the valence-band top and 0.13 eV below the conduction-band bottom. (+1/0) isn't settled: at a charge of 0, a further electron may well be held like the one before it, but this method can't show by how much. It isn't known whether the defect can turn negative.", "Counting from the valence-band top, the study from r²SCAN's energies, in HSE06's gap of 0.9 eV, has (+2/+1) at 0.76 eV; (+1/0) not settled. That puts (+2/+1) 0.15 eV below HSE06's conduction-band bottom.", "At a charge of +1, with one unpaired electron and 74% of the atoms' spin on four Y, its 5 nearest Y (at first 2.76 to 2.90 Å away) move about 0.1 Å outwards. At a charge of +2, its 5 nearest Y (at first 2.76 to 2.90 Å away) move about 0.15 Å outwards.", "These further numbers aren't settled. By DD-RSH-CAM's own states, at +2, +1 and 0, (+1/0) lies 0.46 eV inside the conduction band. The energy of so spread an electron depends on the cell. At its one k-point, the perfect crystal's lowest empty level lies 0.64 eV above the conduction-band bottom, and the electron gains up to 0.14 eV by exchange with itself.", "The remaining notes are on the crystal's structure and ground state.", "At its size, the gap in r²SCAN is typically 20 to 40% too narrow, by our tests, and can be under half the real one."]}, "run_times": {"this_property": ["Our DFT code, r²SCAN DFPT permittivity and Born charges with their ground state (24 atoms, 100 k-points, 243-point k-mesh for the density and further k-points of its own for the field's response): 5.3 min on 16 vCPUs (AMD EPYC).", "Our DFT code, RPA@r²SCAN dielectric matrix at one q-point with its ground state (24 atoms, 2 k-points, 2,004 empty bands, 150 eV screening cutoff): 63 s on 16 vCPUs (AMD EPYC).", "Our DFT code, DD-RSH-CAM single point (24 atoms, 36 k-points): 2.5 min on 32 vCPUs (AMD EPYC).", "Our DFT code, DD-RSH-CAM's screened stand-in single point with band energies (24 atoms, 36 k-points, bands at 3 k-points): 3.7 min on 32 vCPUs (Intel Xeon).", "Our DFT code, r²SCAN single point (24 atoms, 18 k-points): 8 s on 4 vCPUs (AMD EPYC 9R45).", "Our DFT code, HSE06 single point with band energies (24 atoms, 36 k-points, bands at 3 k-points): 4.9 min on 32 vCPUs (Intel Xeon).", "Our DFT code, r²SCAN single point with band energies (24 atoms, 36 k-points, bands at 4 k-points): 21 s on 4 vCPUs (Intel Xeon).", "Our DFT code, r²SCAN DFPT permittivity and Born charges with their ground state (24 atoms, 18 k-points): 3.3 min on 16 vCPUs (Intel Xeon).", "Our DFT code, r²SCAN DFPT Γ-point phonons with their ground state (24 atoms, 18 k-points): 28 min on 16 vCPUs (Intel Xeon).", "pydefect, finite-size charge corrections, 13 runs: 2 to 4 s each on 4 vCPUs, summing to 31 s.", "Its runs, timed or not, include those on the perfect crystal, and the semilocal search for the defect's structures."]}}